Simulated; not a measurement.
{"material": "amorphous Si₉₁Sr₉ oxynitride with 60% N", "nominal_atomic_percent": {"N": 35.7, "O": 23.8, "Si": 36.85, "Sr": 3.64}, "how_its_cells_were_made": "The learned potential PET-MAD-S 1.6 cooled 6 melts of about 101 atoms (starting temperature 3600 to 4300 K) at 80 to 96 K/ps, with its pressure corrected to DFT's, to 45% of their starting temperature, and then to 300 K in a few ps. VASP, in r²SCAN+rVV10 without spin, then relaxed each glass's atoms and volume at 0 K. Springs kept the hot anions from pairing. So fast a quench leaves more disorder than a real glass has, and the composition may really crystallise or unmix.", "cell": "Number 6 of 6. One cell's values scatter about the glass's.", "atoms_in_the_cell": {"N": 36, "O": 24, "Si": 37, "Sr": 4}, "structure": {"method": "A learned potential's quench, last relaxed in r²SCAN+rVV10 by our DFT code.", "cubic_cell_side_angstrom": 10.776, "positions_angstrom": {"N": [[5.06, 8.56, 7.21], [1.08, 10.36, 3.74], [3.99, 10.75, 0.33], [9.07, 5.94, 5.3], [10.05, 10.31, 8.23], [7.24, 1.3, 4.84], [5.85, 9.54, 4.63], [3.67, 10.65, 3.16], [9.01, 0.09, 0.16], [1.13, 0.22, 10.24], [6.99, 7.03, 6.04], [3.56, 10.53, 6.22], [6.33, 1.56, 10.64], [8.42, 10.71, 3.22], [1.81, 4.49, 7.92], [7.03, 4.08, 5.48], [0.49, 7.79, 4.62], [9.64, 9.95, 5.34], [2.4, 1.09, 7.93], [6.97, 6.86, 10.23], [6.66, 3.71, 1.79], [1.94, 2.86, 10.28], [8.26, 3.05, 10.25], [10.1, 8.93, 2.32], [5.09, 0.47, 8.35], [3.03, 8.57, 4.32], [4.96, 2.93, 3.93], [3.31, 4.6, 5.4], [4.63, 6.12, 8.61], [1.23, 9.21, 6.74], [7.56, 8.74, 1.39], [2.8, 6.96, 6.57], [1.98, 9.05, 1.28], [6.24, 9.63, 9.77], [4.73, 2.37, 6.28], [10.48, 2.12, 8.84]], "O": [[9.56, 7.87, 7.2], [0.81, 5.41, 5.68], [5.8, 4.4, 10.14], [7.97, 1.1, 8.57], [2.45, 5.45, 10.53], [1.37, 4.19, 1.78], [2.42, 6.41, 2.25], [10.4, 2.63, 0.81], [1.56, 1.66, 2.22], [10.72, 4.61, 9.87], [8.41, 5.47, 7.86], [10.6, 5.56, 3.23], [2.79, 9.36, 9.03], [4.58, 6.63, 0.53], [4.08, 4.65, 2.04], [4.25, 2.22, 1.56], [6.78, 6.09, 3.52], [0.22, 6.7, 1.04], [5.98, 0.42, 2.38], [10.57, 8.72, 10.42], [9.36, 1.57, 6.38], [7.2, 9.65, 7.04], [10.35, 1.71, 4.16], [2.25, 2.11, 4.68]], "Si": [[6.7, 3.27, 0.22], [8.53, 6.68, 6.83], [10.26, 9.31, 6.86], [4.1, 7.26, 7.62], [3.37, 5.71, 1.05], [1.91, 8.13, 5.58], [1.12, 1.31, 3.77], [9.03, 0.81, 4.8], [8.72, 9.89, 1.76], [10.59, 6.24, 4.71], [9.92, 3.21, 10.14], [1.21, 2.73, 1.09], [4.13, 9.9, 4.7], [6.22, 2.67, 5.08], [6.38, 8.61, 6.02], [2.27, 5.24, 6.51], [0.95, 5.69, 2.08], [10.53, 9.3, 3.99], [4.04, 1.12, 7.17], [2.51, 9.99, 10.6], [4.45, 0.65, 1.89], [2.38, 9.57, 2.94], [5.31, 0.33, 10.05], [5.12, 3.39, 2.31], [1.39, 1.61, 9.23], [7.4, 5.62, 4.9], [6.93, 8.42, 10.72], [6.81, 0.04, 3.73], [1.62, 4.44, 9.54], [5.52, 6.07, 10.04], [0.38, 8.33, 1.11], [5.94, 9.77, 8.09], [2.39, 10.16, 7.53], [10.35, 10.26, 9.96], [9.44, 1.07, 7.9], [7.96, 1.28, 10.2], [3.62, 3.01, 5.03]], "Sr": [[8.16, 6.09, 1.63], [6.14, 4.24, 7.73], [4.4, 6.3, 3.99], [10.05, 3.95, 6.87]]}}, "density": {"method": "The volume that VASP's r²SCAN+rVV10 gave after the learned potential's quench.", "known_error": "It was 4% from the measured density (root mean square) in 45 oxide glasses and dense films.", "g_per_cm3": 3.02}, "thermal_conductivity": {"method": "Calculated by the harmonic theory of Allen and Feldman, in r²SCAN+rVV10 without spin, by our plane-wave PAW DFT code. That relaxed the cell's atoms again at its volume, to 0.003 eV/Å, and found its force constants by perturbation theory, at 500 eV and Γ. They were interpolated to 4×4×4 wavevectors, with the long-ranged forces of the Born charges. A mode's diffusivity sums its couplings to the others by the heat flux, and we gave that sum's delta function a Gaussian's standard deviation of 1.6 meV, which is four spacings of the lower half of the modes. The modes have Bose–Einstein statistics, and the structure is frozen at every temperature. Anharmonicity, the long free paths of sound waves, any electrons' heat and a film's interfaces are left out.", "known_error": "It usually reads low, and it failed its check on films. For about 55 bulk oxide glasses at room temperature, it gave a median 0.8 of the measured value, and 0.65 to 1.1 for eight in ten. About a quarter of those were measured as diffusivities, which we multiplied by our own heat capacities. For 19 oxide and nitride films the median was 0.8 too, but that range was 0.5 to 1.6, and it predicted the changes between one laboratory's films no better than assuming none. In–Zn and In–Ga–Zn oxides read 0.45 to 0.75, and no oxide of Hf or Zr could be checked. Other temperatures are nearly unchecked, and the cold values can be much lower still, as Si₃N₄'s was at 100 K.", "cautions": ["Some of these results are doubtful; see the notes after them."], "at_300_k_w_per_m_k": 1.08, "along_x_y_and_z_at_300_k_w_per_m_k": [1.11, 0.953, 1.19], "by_temperature_w_per_m_k": {"100 K": 0.416, "150 K": 0.656, "200 K": 0.841, "250 K": 0.979, "300 K": 1.08, "400 K": 1.22, "500 K": 1.31, "600 K": 1.36}, "notes_on_the_results": {"cautions": ["In this cell, some interpolated modes away from Γ are imaginary, and are left out."]}}, "dielectric_response": {"method": "Perturbation theory in r²SCAN+rVV10 by our DFT code, on a shifted 2×2×2 mesh, with the ions' part from the harmonic modes at Γ. One soft mode can dominate that part in a cell.", "known_error": "These weren't themselves checked against measurements. In 356 oxide cells both constants were a median 2% above those of a method in VASP, whose static constant erred by about 25% against measured oxides. That one was 1.6 to 1.8 times too high for five of nine films with much La or Zr, and only 0.4 to 0.6 of the four highest measured constants, those of Nb₂O₅, SrTa₂O₆, LaLuO₃ and a bismuth borate.", "electronic_dielectric_constant": 3.35, "static_dielectric_constant": 9.82, "mean_born_charges_e": {"N": -2.3, "O": -1.9, "Si": 3.2, "Sr": 2.5}}, "run_times": ["r²SCAN+rVV10 relaxation, perturbation theory with a field and Allen–Feldman sums in our DFT code (101 atoms): 368 s on 16 vCPUs (AMD EPYC)."]}